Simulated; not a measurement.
{"formula": "C8H20Br2N2", "space_group": "P2_1/c", "property": "orbital make-up of the electronic states", "method": {"name": "r²SCAN+rVV10, with Löwdin's projections of the states", "program": "our DFT code", "known_error": "In our tests on 61 crystals, our DFT code and VASP agreed within 0.05 eV on a centre and 1 point on a share nine times in ten, but another choice of orbitals often changes a share by 10 to 60% of itself, and typically moves a centre by 0.1 eV, or by 0.3 for an early metal's d and 0.7 for a metal's p."}, "notes": ["Our DFT code projects the states on free atoms' orbitals, made orthogonal by Löwdin's method, and our own script averages over energy, so counts and shares are approximate.", "A shell's centre is the mean energy of the middle 80% of its filled states, over all its element's atoms, and its marks are the means around their 10% and 90% points. Its count includes its share of the bonds, so a formally empty shell has one too.", "What a shell has below the lowest energy that is counted, as in the 2s bands of N, O and F, is left out, so its count can be short.", "Energies are from the valence-band top, and states are counted down to −12 eV. A shell may have gaps between its marks, so its centre is a mean and needn't be a level. Weight in a distant band can pull a mark far out, and the centre too.", "The shares of the highest filled and the lowest empty state are means over any states that are degenerate with them. Those within 0.3 eV can differ, since a flatter band nearby can outweigh that state.", "These states are calculated without spin–orbit coupling, which would split Br 4p.", "The remaining notes are on the crystal's structure and ground state.", "In a crystal of molecules, the gap in r²SCAN+rVV10 was typically 35 to 45% narrower than by G₀W₀ in our tests."], "caution": "Some of these results are doubtful; see the notes after them.", "values": {"filled_shells": {"C 2p": {"electrons_per_atom": 3.0, "centre_eV": -5.66, "lower_mark_eV": -8.5, "upper_mark_eV": -4.0}, "H 1s": {"electrons_per_atom": 0.6, "centre_eV": -5.63, "lower_mark_eV": -9.3, "upper_mark_eV": -4.1}, "N 2p": {"electrons_per_atom": 2.4, "centre_eV": -6.48, "lower_mark_eV": -8.5, "upper_mark_eV": -4.0}, "Br 4p": {"electrons_per_atom": 5.7, "centre_eV": -0.35, "lower_mark_eV": -0.5, "upper_mark_eV": -0.1}}, "shares_within_0.3_eV_of_the_valence_band_top_percent": {"Br 4p": 94, "C 2p": 4, "the rest": 1}, "shares_within_0.3_eV_of_the_conduction_band_bottom_percent": {"C 2p": 35, "H 1s": 24, "N 2p": 1, "Br 4p": 1, "the rest": 39}, "shares_of_the_highest_filled_state_percent": {"Br 4p": 97, "C 2p": 3, "the rest": 1}, "shares_of_the_lowest_empty_state_percent": {"H 1s": 43, "C 2p": 16, "Br 4p": 1, "N 2p": 1, "the rest": 40}}, "structure": {"cell": {"a": 5.852, "b": 8.365, "c": 11.067, "beta": 92.42}, "sites": [["C", "4e", 0.1111, 0.0707, 0.1051], ["C", "4e", 0.1297, 0.2458, 0.4296], ["C", "4e", 0.1383, 0.6957, 0.913], ["C", "4e", 0.2059, 0.5757, 0.5453], ["H", "4e", -0.0062, 0.0394, 0.1757], ["H", "4e", 0.0041, 0.624, 0.8682], ["H", "4e", 0.0213, 0.1683, 0.3725], ["H", "4e", 0.2142, 0.1661, 0.8744], ["H", "4e", 0.2406, 0.6244, 0.9775], ["H", "4e", 0.2515, 0.1412, 0.1457], ["H", "4e", 0.2557, 0.1751, 0.4817], ["H", "4e", 0.2468, 0.7479, 0.3477], ["H", "4e", 0.2951, 0.6504, 0.6132], ["H", "4e", 0.3238, 0.545, 0.475], ["N", "4e", 0.0228, 0.6757, 0.4826], ["Br", "4e", 0.3996, 0.515, 0.2008]], "relaxed_in": "r²SCAN+rVV10", "starting_structure": "a measured one from the Crystallography Open Database"}, "ground_state": {"method": "r²SCAN+rVV10", "program": "our DFT code", "energy_above_hull_meV_per_atom": 132, "magnetic_order": "none"}, "notes_on_the_results": {"notes": ["The rest of the states lies in shells that aren't named, such as most elements' outer s, or in no orbital, as between the atoms. At the lowest empty state it is so large that the named shells are a poor description."]}, "run_times": {"this_property": ["Our DFT code, r²SCAN+rVV10 single point with density of states (64 atoms, 45 k-points, 350-point k-mesh for the density of states): 76 s on 16 vCPUs (AMD EPYC)."]}}